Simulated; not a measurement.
{"formula": "Rb5H4Cl", "space_group": "Immm", "property": "relaxed structure and formation energy", "method": {"name": "r²SCAN+rVV10", "program": "dft"}, "notes": ["A learned potential took the relaxation's first steps, and DFT finished it. No distortion of lower symmetry was looked for, except any that an order of spins or orbitals brings, so the crystal may be unstable against one.", "The hull is built from a list of measured and predicted phases of these elements, in the same method. Most of those were relaxed by a learned potential and then loosely by DFT, which in a few left the potential's cell as it was.", "The formation energy leaves out zero-point energy, which matters with so much hydrogen.", "A label such as Rb1 counts that element's sites, in the structure's order.", "The formation energy is relative to bcc Rb, H₂ molecules and Cl₂ molecules.", "Our list of phases has no other structure of this formula, so none was compared.", "The gap in r²SCAN+rVV10 is typically 20 to 30% too narrow, by our tests."], "structure": {"cell": {"a": 4.288, "b": 6.205, "c": 21.562}, "sites": [["Rb", "2a", 0, 0, 0], ["Rb", "4i", 0, 0, 0.1986], ["Rb", "4i", 0, 0, 0.3886], ["H", "4j", 0.5, 0, 0.1028], ["H", "4j", 0.5, 0, 0.2952], ["Cl", "2d", 0.5, 0, 0.5]], "relaxed_in": "r²SCAN+rVV10", "before_relaxation": {"source": "a calculated one from the Alexandria database", "space_group": "Immm", "cell": {"a": 4.346, "b": 6.29, "c": 21.843}, "sites": [["Rb", "2a", 0, 0, 0], ["Rb", "4i", 0, 0, 0.1992], ["Rb", "4i", 0, 0, 0.3886], ["H", "4j", 0.5, 0, 0.1033], ["H", "4j", 0.5, 0, 0.2958], ["Cl", "2d", 0.5, 0, 0.5]]}}, "values": {"formation_energy_eV_per_atom": -0.665, "energy_above_hull_meV_per_atom": 14, "cohesive_energy_eV_per_atom": 2.15, "band_gap_eV": 3.53, "gap_is_direct": false, "least_direct_gap_eV": 3.58, "density_g_per_cm3": 2.7, "volume_Å3_per_atom": 28.69, "magnetic_order": "none", "dimensions_of_bonding": 3, "is_polar": false, "nearest_neighbours_Å": {"Rb–H": 2.94, "Rb–Cl": 3.1}, "neighbours": {"Rb1": "4 H at 3.08 Å and 2 Cl at 3.10 Å (Cl–Rb–Cl 180°) [RbH₄Cl₂ octahedron]", "Rb2": "6 H (2 at 2.98, 2 at 2.99 and 2 at 3.11 Å) [RbH₆ octahedron]", "Rb3": "4 H (2 at 2.94 and 2 at 3.11 Å) and 2 Cl at 3.22 Å (Cl–Rb–Cl 84°) [RbH₄Cl₂ octahedron, uneven bonds, angles 84 to 94°]", "H1": "6 Rb (2 at 2.98, 2 at 3.08 and 2 at 3.11 Å)", "H2": "6 Rb (2 at 2.94, 2 at 2.99 and 2 at 3.11 Å)", "Cl": "6 Rb (2 at 3.10 and 4 at 3.22 Å)"}, "lowest_mixture_of_other_formulas": [{"formula": "RbH", "space_group": "Fm-3m", "share_of_atoms": 0.8, "formation_energy_eV_per_atom": -0.279, "structure_is_from": "the Materials Project"}, {"formula": "RbCl", "space_group": "Pm-3m", "share_of_atoms": 0.2, "formation_energy_eV_per_atom": -2.282, "structure_is_from": "the Materials Project"}], "energy_above_that_mixture_meV_per_atom": 14}, "notes_on_the_results": {"notes": ["The RbCl in the mixture lies 5 meV per atom below its usual form, which is in space group Fm-3m (COD 9009736).", "The relaxed crystal is itself among the listed phases, one from Alexandria.", "No moments survive from a start with parallel spins.", "The band gap is indirect, from the zone-boundary point k = (0.5, 0.5, 0.5) to a point near k = (0, 0.5, 0). The least direct gap lies at the zone-boundary point k = (0.5, 0.5, 0.5). Here k is in the reciprocal axes of the conventional cell."], "on_the_method": {"known_error": "On compounds with a large volume per atom in our tests, it missed measured formation enthalpies by 0.06 eV per atom and volumes by 1.7% on average. Its competing phases and elements may have used any of our builds. Put on one zero, their energies agreed within 0.13 meV per atom in nine of ten, but about one magnetic run in fifty ended in another state."}}, "run_times": {"relaxation_and_ground_state": ["The learned potential PET-MAD, first guess at the structure, which DFT may not use (10 atoms): 14 s on 4 vCPUs (AMD EPYC).", "r²SCAN+rVV10 single point (10 atoms, 36 k-points, spin-polarised): 20 s on 4 vCPUs (Intel Xeon).", "r²SCAN+rVV10 relaxation (10 atoms, 36 k-points, 6 steps): 22 s on 4 vCPUs (Intel Xeon).", "r²SCAN+rVV10 relaxation (10 atoms, 200 k-points, 2 steps): 9 s on 16 vCPUs (Intel Xeon).", "r²SCAN+rVV10 single point with band energies (10 atoms, 36 k-points, bands at 63 k-points): 7 s on 16 vCPUs (Intel Xeon).", "r²SCAN+rVV10 single point with band energies, 2 runs (10 atoms, 36 k-points): 22 s (bands at 30 k-points) and 24 s (bands at 35 k-points) on 4 vCPUs (Intel Xeon).", "Together these used 11 vCPU-minutes."]}}